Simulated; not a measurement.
{"formula": "C10H10O4", "space_group": "P2_1/c", "property": "band gap", "method": {"name": "HSE06, without phonons or spin–orbit coupling, but for the values that name the coupling", "program": "dft", "known_error": "In our tests on crystals of molecules or rare-gas atoms, HSE06's gap was 2 to 4.6 eV narrower than our G₀W₀'s and 3.8 narrower than one measured band gap, though 0.3 above one edge of absorption."}, "notes": ["Coordinates of k are in the reciprocal axes of the conventional cell."], "caution": "The crystal's structure or ground state is in some doubt; see the notes after the results.", "values": {"band_gap_eV": 5.44, "gap_type": "indirect, but nearly direct", "valence_top_at": "Γ", "conduction_bottom_at": "zone-boundary point k = (0.5, 0, 0)", "least_direct_gap_eV": 5.46, "least_direct_gap_at": "zone-boundary point k = (0.5, 0, 0)", "band_gap_with_spin_orbit_eV": 5.44}, "structure": {"cell": {"a": 7.191, "b": 5.548, "c": 11.489, "beta": 101.86}, "sites": [["C", "4e", 0.0469, 0.2172, 0.4518], ["C", "4e", 0.0765, 0.5549, 0.116], ["C", "4e", 0.1243, 0.1618, 0.5699], ["C", "4e", 0.3124, 0.7423, 0.259], ["C", "4e", 0.3795, 0.7188, 0.8889], ["H", "4e", 0.0814, 0.116, 0.9121], ["H", "4e", 0.2203, 0.215, 0.1257], ["H", "4e", 0.2644, 0.7237, 0.9371], ["H", "4e", 0.4786, 0.6358, 0.422], ["H", "4e", 0.4556, 0.5483, 0.9026], ["O", "4e", 0.1501, 0.6074, 0.2354], ["O", "4e", 0.3885, 0.6844, 0.6815]], "relaxed_in": "r²SCAN+rVV10", "starting_structure": "a measured one from the Crystallography Open Database"}, "ground_state": {"method": "r²SCAN+rVV10", "program": "dft", "energy_above_hull_meV_per_atom": 206, "band_gap_eV": 4.53, "magnetic_order": "none"}, "notes_on_the_results": {"notes": ["Spin–orbit coupling doesn't change the gap in r²SCAN on this structure, and so is taken not to change HSE06's.", "The remaining notes are on the crystal's structure and ground state.", "Its volume ends 9% smaller and its cell's a ends 7% shorter than in the measured structure from which it began. The calculation leaves out thermal and zero-point expansion."]}, "run_times": {"this_property": ["HSE06 single point with band energies (48 atoms, 12 k-points, bands at 6 k-points): 18 s on 16 vCPUs (AMD EPYC).", "r²SCAN single point, 2 runs (48 atoms): 7 s (24 k-points) and 12 s (96 k-points) on 16 vCPUs (AMD EPYC).", "r²SCAN single point with band energies, 2 runs (48 atoms, 24 k-points): 11 s (bands at 22 k-points) and 16 s (bands at 76 k-points) on 16 vCPUs (AMD EPYC).", "r²SCAN+SOC single point with band energies (48 atoms, 24 k-points, with a search for the band edges over many further k-points): 17 s on 16 vCPUs (AMD EPYC).", "Together these used 22 vCPU-minutes.", "Of these, the runs added for a study of the band edges with spin–orbit coupling (methods run: r²SCAN, r²SCAN+SOC) used 17 vCPU-minutes.", "A calculation may also rest on runs that weren't added for it."]}}